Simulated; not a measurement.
{"formula": "Mn3N2", "space_group": "I4/mmm", "property": "Raman spectrum", "method": {"name": "harmonic modes at Γ, from force constants by displacements in r²SCAN", "program": "The DFT code, with our own scripts for the modes and their symmetries", "known_error": "In our tests on 8 metals, half of 23 measured Raman lines were met within 2.1%, but three were 13 to 15% off."}, "notes": ["Only a few kinds of bond are examined in naming a mode's motion, so it may also stretch others.", "The lines' areas aren't calculated.", "Scattering by magnons is left out.", "The k-points can move a metal's low modes far: in our tests a denser mesh raised one by half in one metal, and made a large imaginary one real in another.", "The remaining notes are on the crystal's structure and ground state.", "r²SCAN can give a metal moments that are too large, or that the real one lacks, and can choose the wrong order.", "r²SCAN's large moments on Mn made several metals' volumes over 5% too large in our tests."], "caution": "Some of these results are doubtful; see the notes after them.", "values": {"lines_allowed_by_symmetry": 4, "strongest_line_cm-1": null, "strongest_line_percent_of_area": null, "strongest_line_efficiency_1e-9_per_cm_per_sr": null, "total_efficiency_1e-9_per_cm_per_sr": null, "lines": [{"frequency_cm-1": 172, "symmetry": "Eg", "kinetic_energy_and_motion": "Mn 88%"}, {"frequency_cm-1": 205, "symmetry": "A1g", "kinetic_energy_and_motion": "Mn 100%"}, {"frequency_cm-1": 456, "symmetry": "Eg", "kinetic_energy_and_motion": "N 88%; stretches Mn–N"}, {"frequency_cm-1": 639, "symmetry": "A1g", "kinetic_energy_and_motion": "N 100%; stretches Mn–N"}], "optical_modes_by_where_symmetry_allows_them": {"Raman": "2A1g + 2Eg", "infrared": "2A2u + 2Eu"}}, "structure": {"cell": {"a": 2.962, "c": 12.055}, "sites": [["Mn", "2a", 0, 0, 0], ["Mn", "4e", 0, 0, 0.3335], ["N", "4e", 0, 0, 0.1603]], "relaxed_in": "r²SCAN", "starting_structure": "a calculated one from the Materials Project"}, "ground_state": {"method": "r²SCAN", "program": "dft", "energy_above_hull_meV_per_atom": 0, "magnetic_order": "antiferromagnetic"}, "notes_on_the_results": {"notes": ["In r²SCAN the crystal has no gap, so any laser would be in resonance.", "A separate calculation of its harmonic spectrum, by frozen waves, found no imaginary mode at its own wavevectors."]}, "run_times": {"this_property": ["r²SCAN finite-difference Γ-point phonons with their ground state (10 atoms, 864 k-points, spin-polarised): 6.0 min on 16 vCPUs (AMD EPYC)."]}}